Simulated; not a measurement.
{"fragment": "CCHCHCHCC", "formula": "C6H3", "face": "Rh(111)", "about": "Part of a network of reactions for the thermal atomic layer deposition of Rh on itself. The slab was cut from the crystal at rev-vdW-DF2's lattice (a = 3.811 Å), and is 6.6 Å thick, with its lowest 50% of atoms held. In rev-vdW-DF2's tests of this slab with Cl, CO and an adatom, a finer k-mesh than the energies' moved an energy of adsorption by up to 0.01 eV (0.6%), a wider cell (where the site was the same) by 0.04 eV (2.1%), and more held layers by 0.06 eV (3.0%), where the percentages are of those energies' mean size. The clean slab has no moment in rev-vdW-DF2, but r²SCAN+rVV10 has a magnetic state that is 3 meV an atom lower, which isn't used.", "method": "Plane-wave PAW DFT. rev-vdW-DF2 made the structures and vibrations, from starts that learned potentials proposed, and r²SCAN+rVV10, optB88-vdW and RPBE are single points on those structures. optB88-vdW is close kin to rev-vdW-DF2, so their agreement shows little, and RPBE has no dispersion, so it binds large fragments too weakly. A star marks what is adsorbed. Each fragment is alone in its cell on a clean face, where a film that grows is crowded and rough. Energies are electronic, with no zero-point energy unless they say so. The slab is Rh64, with its lowest 32 atoms held, in a cell of 1.01 nm² by 25 Å, with a dipole correction. Its k-mesh is 2×2 shifted for structures and 3×3 shifted for energies, which are extrapolated from a Gaussian smearing of 0.2 eV. Each energy had a search for lower electronic states. rev-vdW-DF2's also tested for a magnet, and the other methods have spin only where it found one. Free molecules and solids were relaxed in rev-vdW-DF2 too, in cells and meshes of their own, and each method has one cutoff for them and the slab. Atoms count as bonded within 1.22 times the sum of their covalent radii plus 0.1 Å, and hollows of different stacking aren't told apart. Wavenumbers are with the slab held still, so by the reduced mass the stretch of a bond to one of its atoms is too low, by up to about half where that atom is much the lighter.", "search": "The learned potential PET-MAD relaxed 112 starts, which were made by docking it at random sites. It then tried 96 changes to the lowest. Another learned potential relaxed 144 more starts. DFT relaxed 5 of the proposed structures.", "known_errors": ["Against 9 binding energies of H, O and small molecules on Ru, Rh and Ir, derived from measurements, the mean absolute error was 0.33 eV (29% of the mean size) in rev-vdW-DF2, 0.49 (43%) in r²SCAN+rVV10, 0.33 (29%) in optB88-vdW and 0.29 (25%) in RPBE. In rev-vdW-DF2, all of them were too strong. RPBE's error is mostly that of NH₃ and two alkanes, which it binds too weakly or not at all. In rev-vdW-DF2, 7 differences between them of over 0.2 eV (0.61 on average) were 25% off, and 100% had the right sign. So rev-vdW-DF2 missed our pass mark (0.2 eV and 25%, with differences under 50% off and 85% right in sign). Trends between faces are barely tested. No measured case had a halogen, a precursor or a large ligand, or was on Mo or a compound.", "A random 75 early fragments were searched again, about three times as hard and from another seed. In rev-vdW-DF2 that found a state over 0.1 eV lower (3% of a mean formation energy) in 6 of them, by at most 0.8 eV. The larger ones among them had had about 50 to 65 starts on PET-MAD, where later ones have 112."], "first_starts_that_became_something_else_on_PET-MAD": {"cyclo[CCCCHCHCH]*": 3, "cyclo[C(C)CCHCHCH]*": 2}, "formation_energy_eV": {"reaction": "6 CH4(g) → CCHCHCHCC* + 10.5 H2(g)", "rev-vdW-DF2": 6.35, "r²SCAN+rVV10": 7.04, "optB88-vdW": 6.39, "RPBE": 8.09, "range": "1.74 eV, 25% of their mean size (0.69 eV without RPBE)", "signs": "agree"}, "in_rev-vdW-DF2": {"bonded": "C to 3 Rh (×2); C to 1 Rh", "bonds_to_the_slab_Å": {"C1–Rh(s)": [1.96, 1.96, 2.16], "C2–Rh(s)": [2.05], "C9–Rh(s)": [1.99, 1.99, 2.01]}, "own_bonds_Å": {"C1–C2": 1.36, "C2–C3": 1.36, "C3–H4": 1.09, "C3–C5": 1.41, "C5–H6": 1.09, "C5–C7": 1.39, "C7–H8": 1.09, "C7–C9": 1.41}, "bader_charge_e": -0.59, "bader_charges_e": {"C1": -0.28, "C2": -0.2, "C3": 0.06, "H4": 0.06, "C5": 0.01, "H6": 0.04, "C7": -0.01, "H8": 0.06, "C9": -0.32}, "work_function_eV": {"clean": 5.43, "with_it": 4.68}, "d_band_centre_of_the_bonded_atoms_when_clean_eV": -1.77, "largest_move_of_a_slab_atom_Å": 0.35, "wavenumbers_cm-1": "65 174 181 307 333 368 410 417 477 493 552 603 700 814 823 932 955 1066 1158 1182 1332 1415 1444 1642 3051 3059 3091", "poses_and_their_eV_above_it_on_the_structures_mesh": [["C to 3 Rh (×2); C to 1 Rh", 0.0], ["C to 3 Rh (×3); C to 1 Rh (×3)", 0.12], ["C to 3 Rh (×2); C to 2 Rh; C to 1 Rh (×3)", 0.15], ["C to 3 Rh (×3)", 0.18], ["C to 3 Rh (×2); C to 2 Rh", 0.26]], "structure_Å": "C1 0.00 0.00 1.33; C2 -0.92 -0.50 2.19; C3 -1.35 -0.72 3.47; H4 -0.74 -0.35 4.29; C5 -2.55 -1.40 3.75; H6 -2.83 -1.54 4.80; C7 -3.39 -1.92 2.78; H8 -4.30 -2.44 3.08; C9 -3.16 -1.82 1.39; Rh(s) 1.13 -0.98 0.07; Rh(s) -0.28 1.47 0.07; Rh(s) -1.67 -0.96 0.35; Rh(s) -4.38 -0.93 0.08; Rh(s) -3.00 -3.31 0.08"}, "run_times": ["a search for a fragment's poses with the learned potential PET-MAD (73 atoms): 466 s on 16 vCPUs (AMD EPYC).", "relaxations with a learned potential, and not DFT (73 atoms): 16 s on one shared H100.", "rev-vdW-DF2 relaxation of a slab, 6 runs (64 to 73 atoms): 27 to 178 s each on 16 vCPUs (AMD EPYC, Intel Xeon).", "rev-vdW-DF2 single point on a slab, with a search for lower electronic states, 3 runs (64 to 73 atoms): 18 to 323 s each on 16 vCPUs (AMD EPYC).", "r²SCAN+rVV10 single point on a slab, with a search for lower electronic states, 2 runs (64 to 73 atoms): 101 to 284 s each on 16 vCPUs (AMD EPYC, Intel Xeon).", "optB88-vdW single point on a slab, with a search for lower electronic states, 2 runs (64 to 73 atoms): 40 to 132 s each on 16 vCPUs (AMD EPYC, Intel Xeon).", "RPBE single point on a slab, with a search for lower electronic states, 2 runs (64 to 73 atoms): 29 to 39 s each on 16 vCPUs (AMD EPYC).", "rev-vdW-DF2 force constants of an adsorbate by finite differences in the DFT code, 2 runs (73 atoms): 624 to 654 s each on 16 vCPUs (AMD EPYC, Intel Xeon)."]}